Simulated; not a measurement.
{"formula": "Y4SnSb2Se", "space_group": "P2/m", "property": "optical response and colour of a metal", "method": {"name": "r²SCAN+rVV10", "program": "dft", "known_error": "In our tests on 21 metals, its reflectance near 633 nm missed the measured one by 4 percentage points in the median, but by 19 to 28 in copper, TiN and AuAl₂, and in an earlier test by 38 in VN."}, "notes": ["The spectrum is that of independent particles, without local fields or spin–orbit coupling. The free electrons' damping isn't calculated, but taken as 0.1 eV. The transitions between bands are smeared by 0.1 eV, and their lifetimes, which would smooth peaks and dips, are left out.", "A reflectance is a flat surface's at normal incidence, and the colour is that of its mirror reflection in daylight. They and ε are means over polarisations. The film is free-standing and has that mean ε, and the sunlight is AM1.5G. The sphere is far smaller than the wavelength, and a value for a range is a mean over photon energy.", "The lowest plasmon is taken as the first energy at which ε₁ rises through zero with an ε₂ under 2, or under 5 if that zero is sharp. The strongest peak of energy loss can lie far higher. Over 8 eV ε₁ often grazes zero, so the plasmon can be many eV wide, and another zero could have counted. Its energy hasn't been tested against measurement."], "structure": {"cell": {"a": 7.46, "b": 4.302, "c": 7.473, "beta": 109.31}, "sites": [["Y", "2m", 0.2451, 0, 0.7492], ["Y", "2n", 0.2454, 0.5, 0.2511], ["Sn", "1a", 0, 0, 0], ["Sb", "1e", 0.5, 0.5, 0], ["Sb", "1g", 0.5, 0, 0.5], ["Se", "1f", 0, 0.5, 0.5]], "relaxed_in": "r²SCAN+rVV10", "starting_structure": "a calculated one from the Alexandria database"}, "values": {"unscreened_plasma_energy_of_free_electrons_eV": 2.08, "least_unscreened_plasma_energy_over_polarisations_eV": 1.87, "polarisation_of_plasmon_and_onset": "in the direction in which the crystal conducts best", "lowest_plasmon_eV": 15.2, "interband_onset_eV": null, "reflectance_percent": {"450 nm": 36, "550 nm": 37, "633 nm": 37, "650 nm": 37}, "permittivity_at_633_nm": {"ε1": 6.9, "ε2": 11}, "interband_ε2": {"0.5 eV": 23, "0.75 eV": 18, "1 eV": 14, "1.25 eV": 12, "1.5 eV": 11, "2 eV": 11, "3 eV": 9.5, "5 eV": 8.8}, "colour_CIELAB": {"L*": 67, "a*": 0, "b*": 1, "C*": 1}, "sunlight_absorbed_by_an_opaque_piece_percent": 60, "daylight_through_a_10_nm_film_percent": 38, "width_of_hyperbolic_range_eV": 0.0, "absorption_of_a_small_sphere_in_water_um2_per_um3": {"400 to 700 nm": 14, "700 to 1350 nm": 6.9}, "mean_interband_ε2_from_800_to_2500_nm": 15}, "ground_state": {"method": "r²SCAN+rVV10", "program": "dft", "energy_above_hull_meV_per_atom": 21, "magnetic_order": "none"}, "notes_on_the_results": {"notes": ["The free electrons' plasma energy is 2.08 eV (2.3 at 32° from a, 2.0 along b and 1.9 at 51° from c). The plasmon is given for light polarised in the direction in which the crystal conducts best. That polarisation's ε₁ first rises through zero at 0.45 eV, but with an ε₂ of 15 that is too damped to count as a plasmon. The lowest zero that is sharp, or has little loss, is the plasmon at 15.20 eV.", "For light polarised in the direction in which the crystal conducts best, the ε₂ of the transitions between bands is already over 1 at 0.3 eV, the lowest energy that is looked at, so no onset is given. A clear window, in which it stays under 1 just above the plasmon, is looked for only where the plasmon lies under 5 eV.", "At 633 nm, depending on the polarisation, the reflectance runs from 36 to 39%, a contrast of 4 points by the unrounded values.", "The absorption of a small sphere of it in water has no strong, clear peak between 0.5 and 5 eV, but rises to 54 μm² per μm³ by 5 eV. The sphere's plasmon needs ε₁ near −3.5 and a small ε₂.", "From 5.38 eV to 5.63 eV, ε₁ is negative for one polarisation and positive for another, and that is the widest of several such stretches. But to count as hyperbolic it has to be larger in size than ε₂ in both, and no such range is 0.05 eV wide. Within that stretch it comes nearest at 5.56 eV, where ε is −0.54 + 7.1i nearly perpendicular to the bc plane and 0.10 + 6.9i at 6° from c."]}, "run_times": {"this_property": ["r²SCAN+rVV10 single point with independent-particle optics (8 atoms, 250 k-points, 136 bands, k·p interpolation between the k-points): 44 s on 16 vCPUs (AMD EPYC)."]}}